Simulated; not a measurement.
{"formula": "TmTl3", "space_group": "Pm-3m", "property": "optical response and colour of a metal", "method": {"name": "r²SCAN", "program": "our DFT code", "known_error": "In our tests on 21 metals, its reflectance near 633 nm missed the measured one by 4 percentage points in the median, but by 19 to 28 in copper, TiN and AuAl₂, and in an earlier test by 38 in VN."}, "notes": ["The spectrum is that of independent particles, without local fields or spin–orbit coupling. The free electrons' damping isn't calculated, but taken as 0.1 eV. The transitions between bands are smeared by 0.1 eV, and their lifetimes, which would smooth peaks and dips, are left out.", "A reflectance is a flat surface's at normal incidence, and the colour is that of its mirror reflection in daylight. They and ε are means over polarisations. The film is free-standing and has that mean ε, and the sunlight is AM1.5G. The sphere is far smaller than the wavelength, and a value for a range is a mean over photon energy.", "The 4f electrons of Tm are held in the core, so every transition from or to them is missing.", "The lowest plasmon is taken as the first energy at which ε₁ rises through zero with an ε₂ under 2, or under 5 if that zero is sharp. The strongest peak of energy loss can lie far higher. Over 8 eV ε₁ often grazes zero, so the plasmon can be many eV wide, and another zero could have counted. Its energy hasn't been tested against measurement.", "The remaining notes are on the crystal's structure and ground state.", "Tm is calculated as trivalent, with its 4f electrons held in the core, so their moment and levels are left out. Its PAW file is pslibrary's, regenerated with an added f projector that was set by agreement with VASP.", "The ground state's values with spin–orbit coupling are our DFT code's without it, plus the changes that VASP finds in r²SCAN, since our DFT code can't add it with our PAW files that hold 4f electrons in the core."], "values": {"unscreened_plasma_energy_of_free_electrons_eV": 6.79, "lowest_plasmon_eV": 10.82, "interband_onset_eV": null, "reflectance_percent": {"450 nm": 65, "550 nm": 73, "633 nm": 79, "650 nm": 79}, "permittivity_at_633_nm": {"ε1": -22, "ε2": 16}, "interband_ε2": {"0.5 eV": 144, "0.75 eV": 55, "1 eV": 43, "1.25 eV": 35, "1.5 eV": 25, "2 eV": 15, "3 eV": 9.3, "5 eV": 5.2}, "plasmonic_quality_−ε1/ε2_at_633_nm": 1.3, "colour_CIELAB": {"L*": 89, "a*": 1, "b*": 6, "C*": 6}, "sunlight_absorbed_by_an_opaque_piece_percent": 22, "daylight_through_a_10_nm_film_percent": 25, "absorption_of_a_small_sphere_in_water_um2_per_um3": {"400 to 700 nm": 15, "700 to 1350 nm": 2.5}, "mean_interband_ε2_from_800_to_2500_nm": 50}, "structure": {"cell": {"a": 4.696}, "sites": [["Tm", "1a", 0, 0, 0], ["Tl", "3c", 0, 0.5, 0.5]], "relaxed_in": "r²SCAN", "starting_structure": "a measured one from the Crystallography Open Database"}, "ground_state": {"method": "r²SCAN", "program": "our DFT code", "energy_above_hull_meV_per_atom": 0, "magnetic_order_without_4f_moments": "none"}, "notes_on_the_results": {"notes": ["With the transitions between bands, the lowest plasmon lies at 10.82 eV, where the mean ε₁ rises through zero and ε₂, with the free electrons' part, is 0.52.", "The mean ε₂ of the transitions between bands is already over 1 at 0.3 eV, the lowest energy that is looked at, so no onset is given. A clear window, in which it stays under 1 just above the plasmon, is looked for only where the plasmon lies under 5 eV.", "The absorption of a small sphere of it in water has no strong, clear peak between 0.5 and 5 eV, but rises to 87 μm² per μm³ by 5 eV. The sphere's plasmon needs ε₁ near −3.5 and a small ε₂."]}, "run_times": {"this_property": ["Our DFT code, r²SCAN single point with independent-particle optics (4 atoms, 9×9×9 k-mesh, 35 empty bands): 77 s on 4 vCPUs (AMD EPYC)."]}}